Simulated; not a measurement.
{"fragment": "Al(CH3CH(CH2)CH3)3", "formula": "AlC12H27", "covered_by": "(EtCp)*, 5 in the cell, or 3.0 a nm²", "abbreviations": {"CH3CH(CH2)CH3": "isobutyl, C4H9", "EtCp": "ethylcyclopentadienyl, C7H9"}, "face": "NiAl(110)", "about": "Part of a network of reactions for the thermal atomic layer deposition of NiAl on itself. The slab was cut from the crystal at rev-vdW-DF2's lattice (a = 2.881 Å), and is 6.2 Å thick, with its lowest 50% of atoms held and Al and Ni outermost. In rev-vdW-DF2 it had the lowest surface energy of 8 endings of 5 low-index faces that aren't polar, each in its smallest cell, at chemical potentials midway between those of the film's equilibria with its two neighbouring solids. In rev-vdW-DF2's tests of this slab with Cl, CO and an adatom, a finer k-mesh than the energies' moved an energy of adsorption by up to 0.02 eV (1.2%), a wider cell (where the site was the same) by 0.01 eV (1.1%), and more held layers by 0.04 eV (2.9%), where the percentages are of those energies' mean size.", "method": "Plane-wave PAW DFT in our DFT code. rev-vdW-DF2 made the structures and vibrations, from starts that learned potentials proposed, and r²SCAN+rVV10, optB88-vdW and RPBE are single points on those structures. optB88-vdW is close kin to rev-vdW-DF2, so their agreement shows little. RPBE has no dispersion, so it binds large fragments too weakly, to the slab and to each other. A star marks what is adsorbed. Energies are electronic, with no zero-point energy unless they say so. PET-MAD ran with D3 dispersion. The slab is Al56Ni56, with its lowest 56 atoms held, in a cell of 1.64 nm² by 30 Å, with a dipole correction. Its k-mesh is 2×2 shifted for structures and 3×3 for energies, which are extrapolated from a Gaussian smearing of 0.2 eV. Each energy had a search for lower electronic states. rev-vdW-DF2's also tested for a magnet, and the other methods have spin only where it found one. In a bond or a structure the slab's atoms are marked (s) and the layer's (l), and z is from the slab's highest atom under the layer alone. Atoms count as bonded within 1.22 times the sum of their covalent radii plus 0.1 Å, and hollows of different stacking aren't told apart. Wavenumbers are with the slab held still, so by the reduced mass the stretch of a bond to one of its atoms is too low, by up to about half where that atom is much the lighter. The layer is held still too, so the stretch of a heavy atom's bond to one of its light atoms can be several times too low. The layer's copies are spectators, and whatever the equation names is added to them. Every structure has that same count, which stay whole on the slab but are arranged anew, and its energy is taken against the layer alone, as its own search arranged it, which needn't be the lowest way. What is added can squeeze the spectators into the rest of a small cell, which can cost more than on a wide face at this coverage. Only a metal atom that is added, bare or in a complex, may bond to spectators, and not if one of its ligands is their like. Any other bond to one counts as another species, and so as another step. Whether such a layer would form, or last at a process's temperature, isn't tested here.", "the_layer_alone_in_rev-vdW-DF2": {"copies_by_their_bonds": {"C to 1 Al; C to 1 Al and 1 Ni; C to 1 Ni (×3)": 1, "C to 1 Al; C to 1 Ni": 1, "C to 1 Al": 1, "C to 1 Al; C to 1 Al and 1 Ni (×2); C to 1 Ni (×2)": 1, "C to 1 Al (×2); C to 1 Ni": 1}}, "known_errors": ["Against 9 binding energies of H, O and small molecules on Ru, Rh and Ir, derived from measurements, the mean absolute error was 0.33 eV (29% of the mean size) in rev-vdW-DF2, 0.49 (43%) in r²SCAN+rVV10, 0.33 (29%) in optB88-vdW and 0.29 (25%) in RPBE. In rev-vdW-DF2, all of them were too strong. RPBE's error is mostly that of NH₃ and two alkanes, which it binds too weakly or not at all. In rev-vdW-DF2, 7 differences between them of over 0.2 eV (0.61 on average) were 25% off, and 100% had the right sign. So rev-vdW-DF2 missed our pass mark (0.2 eV and 25%, with differences under 50% off and 85% right in sign). Trends between faces are barely tested. No measured case had a halogen, a precursor or a large ligand, or was on Mo or a compound.", "In all 26 whole reactions that were checked against tabulated enthalpies (of metal halides, carbonyls and RuO₄), all four methods put the way from the gaseous precursor to the film too far uphill, by a mean 1.6 to 1.9 eV a molecule (47% to 57% of the mean size). Their spread doesn't show this error, and how it's shared among the steps is unknown.", "That check is of clean faces. Among spectators only two values were checked, water's binding among O on Ru and CO's barrier to burning among O on Rh (with 0.44 of a layer, against the measured 0.5), and the mean absolute error was 0.18 eV (20% of the mean size) in rev-vdW-DF2, 0.33 (37%) in r²SCAN+rVV10, 0.18 (21%) in optB88-vdW and 0.27 (30%) in RPBE. These are too few for a pass.", "A lower arrangement may exist. A fragment that is no step's reactant has seldom had such a start.", "Of 161 random states and tops on covered faces, a search twice as long from another seed found one lower by over 0.1 eV for 29 (18%), by 1.12 eV at most, and only a higher one for 25. It found one for 1 of the 2 that had none.", "In 14 random cases with no spin in the narrower cells, VASP's r²SCAN+rVV10 gave the saddles' heights over their two ends within 0.008 eV of this program's on average (1.0% of their mean size), and 0.04 eV at worst."], "search": "The learned potential PET-MAD relaxed 56 starts, and then 32 changes to the lowest. The starts brought the free molecule down onto the layer or into a hole in it, or took its poses from the clean face, so a lower form may lie behind a barrier. One more had DFT's state on the clean face, held while the spectators settled. Some were set aside, as a spectator rose out of contact with the slab (11 starts); two spectators came within bonding distance (9 starts); a spectator broke up (2 starts). Another learned potential relaxed the lowest again. DFT relaxed 5 of the proposed structures.", "reaction": "Al(CH3CH(CH2)CH3)3(g) → Al(CH3CH(CH2)CH3)3*", "its_energy_eV": {"covered": {"rev-vdW-DF2": -0.87, "r²SCAN+rVV10": -0.96, "optB88-vdW": -1.18, "RPBE": 0.68, "range": "1.86 eV, 202% of their mean size (0.31 eV without RPBE)", "signs": "differ, but only by RPBE's"}, "clean": {"rev-vdW-DF2": -1.25, "r²SCAN+rVV10": -1.38, "optB88-vdW": -1.36, "RPBE": 0.62}}, "rise_from_the_clean_face_eV": {"rev-vdW-DF2": 0.38, "r²SCAN+rVV10": 0.43, "optB88-vdW": 0.18, "RPBE": 0.06, "range": "0.37 eV, 141% of their mean size (0.25 eV without RPBE)", "signs": "agree"}, "in_rev-vdW-DF2": {"bonded": "it lies clear of the slab", "bonded_on_the_clean_face": "Al to 2 Al and 2 Ni; C to 1 Al", "bonds_to_the_slab_Å": "none, and the nearest contact is 4.23 Å", "own_bonds_Å": {"Al1–C2": 1.98, "C2–C5": 1.54, "C5–C7": 1.53, "C5–C11": 1.53, "Al1–C15": 1.98, "C15–C18": 1.55, "C18–C20": 1.53, "C18–C24": 1.53, "Al1–C28": 1.99, "C28–C31": 1.54, "C31–C33": 1.53, "C31–C37": 1.53}, "bader_charge_e": 0.0, "bader_charges_e": {"Al1": 2.22, "C2": -0.68, "C5": 0.09, "C7": 0.01, "C11": 0.03, "C15": -0.67, "C18": 0.08, "C20": 0.03, "C24": 0.01, "C28": -0.69, "C31": 0.09, "C33": 0.01, "C37": 0.02}, "work_function_eV": {"the_layer_alone": 3.74, "with_it": 3.66}, "wavenumbers_cm-1": "35 39 41 43 45 54 64 66 69 78 85 97 101 120 133 165 214 219 239 246 248 260 274 279 300 327 344 368 376 379 403 415 484 535 578 619 653 669 694 788 791 805 897 899 900 923 932 935 936 941 948 983 987 994 1013 1032 1045 1140 1145 1154 1155 1160 1166 1184 1187 1188 1298 1300 1303 1306 1314 1322 1345 1346 1349 1361 1363 1368 1382 1384 1390 1428 1430 1431 1436 1438 1439 1447 1448 1450 1453 1453 1454 2868 2868 2882 2886 2887 2910 2910 2912 2915 2918 2923 2924 2928 2938 2954 2967 2970 2974 2982 2984 2987 2989 2994 2995 2998 2999 3005", "to_the_nearest_spectators_Å": ["H30–H(l) 2.16", "H16–H(l) 2.34", "H29–H(l) 2.41"], "structure_Å": "Al1 0.00 0.00 5.83; C2 0.46 -1.49 7.06; H3 -0.04 -2.42 6.75; H4 0.01 -1.24 8.05; C5 1.97 -1.75 7.22; H6 2.46 -0.80 7.53; C7 2.58 -2.19 5.89; H8 3.67 -2.37 5.99; H9 2.44 -1.43 5.10; H10 2.12 -3.13 5.55; C11 2.25 -2.79 8.31; H12 1.84 -2.48 9.28; H13 1.79 -3.75 8.04; H14 3.33 -2.96 8.44; C15 1.32 1.48 5.77; H16 1.20 2.11 4.87; H17 2.35 1.09 5.73; C18 1.15 2.36 7.03; H19 1.29 1.72 7.93; C20 2.19 3.48 7.11; H21 2.07 4.08 8.02; H22 2.10 4.15 6.24; H23 3.21 3.06 7.10; C24 -0.27 2.95 7.10; H25 -1.05 2.17 7.18; H26 -0.38 3.61 7.98; H27 -0.49 3.54 6.20; C28 -1.70 0.20 4.82; H29 -1.84 1.29 4.71; H30 -1.48 -0.16 3.80; C31 -3.01 -0.44 5.32; H32 -3.82 -0.15 4.62; C33 -2.96 -1.97 5.33; H34 -2.65 -2.37 4.35; H35 -2.24 -2.33 6.08; H36 -3.94 -2.40 5.58; C37 -3.40 0.10 6.70; H38 -3.47 1.20 6.70; H39 -2.65 -0.19 7.45; H40 -4.37 -0.31 7.03; H(l) -1.61 -1.17 1.90; H(l) 1.06 4.27 3.97; H(l) -4.01 2.29 4.40"}, "notes": ["Al(CH3CH(CH2)CH3)3* is bound differently on the clean face (Al to 2 Al and 2 Ni; C to 1 Al), so the two faces' values are of unlike states."], "doubts": ["Some of these results are doubtful; see the notes after them."], "notes_on_the_results": {"doubts": ["In rev-vdW-DF2 3 of 5 starts of Al(CH3CH(CH2)CH3)3* on the clean face didn't stay as they were. The lowest of those became Al(CH3CH(CH2)CH3)2* + CH3CH(CH2)CH3*, 0.05 eV below the given state, which may be short-lived."]}, "run_times": ["a search for a fragment's layers with the learned potential PET-MAD (256 atoms): 5,318 s on 16 vCPUs (AMD EPYC).", "anneals by molecular dynamics, and relaxations with a learned potential, and not DFT (192 atoms): 163 s on one shared H100.", "relaxations with a learned potential, and not DFT, 2 runs (192 to 232 atoms): 3 to 5 s each on one shared H100.", "rev-vdW-DF2 relaxation of a slab in our DFT code, 9 runs (192 to 232 atoms): 376 to 1,390 s each on 16 vCPUs (AMD EPYC, Intel Xeon).", "rev-vdW-DF2 single point on a slab in our DFT code, with a search for lower electronic states, 3 runs (192 atoms): 97 to 718 s each on 16 vCPUs (AMD EPYC).", "a search for a fragment's poses with the learned potential PET-MAD (152 atoms): 2,747 s on 16 vCPUs (AMD EPYC).", "a search for a fragment's poses among spectators with the learned potential PET-MAD (232 atoms): 2,627 s on 16 vCPUs (Intel Xeon).", "a search for spectators' places around a held fragment with the learned potential PET-MAD (232 atoms): 569 s on 16 vCPUs (AMD EPYC).", "r²SCAN+rVV10 single point on a slab in our DFT code, with a search for lower electronic states (192 atoms): 483 s on 16 vCPUs (AMD EPYC).", "optB88-vdW single point on a slab in our DFT code, with a search for lower electronic states (192 atoms): 116 s on 16 vCPUs (AMD EPYC).", "RPBE single point on a slab in our DFT code, with a search for lower electronic states (192 atoms): 221 s on 16 vCPUs (Intel Xeon).", "rev-vdW-DF2 single point on a slab in our DFT code, with a search for lower electronic states (232 atoms): 563 s on 32 vCPUs (Intel Xeon).", "rev-vdW-DF2 force constants of an adsorbate by finite differences in our DFT code, 7 runs (232 atoms): 1,382 to 4,726 s each on 16 vCPUs (AMD EPYC, Intel Xeon).", "r²SCAN+rVV10 single point on a slab in our DFT code, with a search for lower electronic states (232 atoms): 206 s on 32 vCPUs (AMD EPYC).", "optB88-vdW single point on a slab in our DFT code, with a search for lower electronic states (232 atoms): 63 s on 32 vCPUs (AMD EPYC).", "RPBE single point on a slab in our DFT code, with a search for lower electronic states (232 atoms): 68 s on 32 vCPUs (AMD EPYC)."]}